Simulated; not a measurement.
{"material": "amorphous P₂Si₂O₉ on Si", "family": "amorphous insulators on silicon, germanium and other cubic channels", "design": {"channel": "Si", "host": "P", "guest": "Si", "share": 0.5, "nitrogen": 0}, "what": "one cell of amorphous P₂Si₂O₉", "formula": "O81P18Si18", "method": "Quenched from the melt with the learned potential PET-MAD, which also gave the vibrations, and relaxed with its cell in r²SCAN (our DFT code). The gap with vibrations is from one snapshot, so its difference from the gap at rest is noisy. A gap is at Γ. It passes over one filled level for every 20 anions, and up to as many empty ones that are spread over fewer than ten atoms. The optical permittivity is from r²SCAN in VASP.", "check_against_measurements": {"summary": "This method failed its check, against internal photoemission from one group on 12 channels and photoemission from seven groups on silicon. Between channels, a change in the insulator's conduction edge over the channel's valence edge was 0.68 eV off (root mean square), where 0.5 was allowed and predicting no change gives 0.70. A change of insulator was 0.69 eV off for electrons, against 0.64, and 0.87 for holes, against 0.92. Without silica, both were about twice as far off as predicting no change. Against internal photoemission, the conduction edges of insulators other than silica lay 0.5 eV too low on silicon, on average, and 0.5 eV too high on germanium. Barriers for holes were 0.7 eV too high on average, and Al₂O₃'s and HfO₂'s on silicon 0.9 to 2.3 eV too high. Nine of the alloy channels weren't compared, SiGe among them. The channel's gap, which the barrier for electrons subtracts, is unchecked, as are the density, the permittivity and the bonds.", "properties": {}}, "caveats": ["By our own rule, a cell is partly crystallised if its cations' strongest Bragg peak is over half a perfect crystal's. Glassy ones have 0.15 to 0.4 of it, and some lie between.", "The hybrid's gaps of these glasses can miss those of real films by about 2 eV either way. Silica's is 9.9 eV against a measured 8.9 (Afanas'ev and Stesmans, 2000)."], "quench_ps": 13.8, "partly_crystallised": false, "density_g_cm3": 2.17, "optical_permittivity_zz": 2.093, "gap_ev": {"r2scan": 5.349, "hse06": 6.455, "dielectric_dependent_pbe0": 9.633, "dielectric_dependent_pbe0_with_vibrations": 9.482}, "cations": {"P": {"anions_around": 4.0, "median_bond_angstrom": 1.566}, "Si": {"anions_around": 4.056, "median_bond_angstrom": 1.627}}, "largest_force_left_ev_angstrom": 0.06, "structure_from_learned_potential": {"lattice_angstrom": [[12.143, 0.0, 0.0], [0.0, 12.143, 0.0], [0.0, 0.0, 12.143]], "sites_fractional": [["P", 0.8353, 0.2096, 0.4839], ["O", 0.4244, 0.6992, 0.7131], ["P", 0.3567, 0.5823, 0.9305], ["O", 0.045, 0.992, 0.3602], ["O", 0.8696, 0.6572, 0.3391], ["O", 0.3079, 0.72, 0.5346], ["O", 0.5591, 0.4239, 0.2461], ["Si", 0.8916, 0.3099, 0.873], ["O", 0.9579, 0.3577, 0.3369], ["P", 0.2562, 0.0691, 0.1609], ["O", 0.4528, 0.3026, 0.3642], ["O", 0.5377, 0.2333, 0.5317], ["O", 0.7709, 0.3283, 0.8147], ["O", 0.7246, 0.6224, 0.9293], ["Si", 0.6408, 0.8632, 0.9194], ["O", 0.8695, 0.0452, 0.2542], ["O", 0.239, 0.6343, 0.9045], ["O", 0.3371, 0.3346, 0.7036], ["O", 0.3841, 0.2831, 0.9394], ["O", 0.8133, 0.2697, 0.1904], ["O", 0.8887, 0.2643, 0.5818], ["O", 0.5021, 0.2344, 0.1719], ["O", 0.108, 0.3742, 0.1909], ["O", 0.7799, 0.6556, 0.1389], ["O", 0.9602, 0.4232, 0.8891], ["P", 0.1018, 0.5028, 0.1595], ["O", 0.8322, 0.6415, 0.7488], ["O", 0.3046, 0.0996, 0.8716], ["P", 0.3666, 0.1681, 0.9634], ["Si", 0.6062, 0.1159, 0.9732], ["O", 0.96, 0.9395, 0.747], ["O", 0.0084, 0.5567, 0.227], ["Si", 0.3349, 0.5188, 0.1756], ["O", 0.4442, 0.092, 0.4158], ["O", 0.2881, 0.8979, 0.9277], ["O", 0.5749, 0.0243, 0.591], ["Si", 0.8338, 0.3534, 0.2936], ["Si", 0.0074, 0.259, 0.6658], ["O", 0.3615, 0.3887, 0.2043], ["O", 0.5778, 0.3752, 0.7543], ["O", 0.0976, 0.5168, 0.0408], ["P", 0.2922, 0.433, 0.7523], ["P", 0.9648, 0.0813, 0.3156], ["O", 0.0221, 0.1147, 0.6468], ["Si", 0.5552, 0.5584, 0.2255], ["O", 0.4261, 0.5895, 0.2421], ["O", 0.4729, 0.0981, 0.9928], ["O", 0.787, 0.4706, 0.2653], ["Si", 0.6805, 0.6639, 0.0507], ["O", 0.6463, 0.6182, 0.3024], ["P", 0.7607, 0.2711, 0.0716], ["O", 0.1306, 0.0381, 0.1441], ["O", 0.6932, 0.159, 0.0666], ["P", 0.142, 0.6877, 0.8319], ["Si", 0.0468, 0.4604, 0.7927], ["Si", 0.3339, 0.8469, 0.4976], ["Si", 0.6252, 0.146, 0.5819], ["Si", 0.4991, 0.9195, 0.5653], ["P", 0.5336, 0.7556, 0.7377], ["O", 0.2335, 0.8968, 0.4291], ["O", 0.5838, 0.5871, 0.0987], ["Si", 0.7764, 0.6044, 0.2631], ["Si", 0.072, 0.3034, 0.2982], ["P", 0.0042, 0.6418, 0.3411], ["O", 0.1833, 0.1012, 0.4822], ["O", 0.6142, 0.2073, 0.8782], ["O", 0.2859, 0.5348, 0.6659], ["O", 0.7786, 0.2914, 0.4039], ["O", 0.0365, 0.5729, 0.4353], ["O", 0.7405, 0.13, 0.5116], ["O", 0.6741, 0.1968, 0.6933], ["O", 0.3401, 0.7591, 0.0828], ["O", 0.2767, 0.1132, 0.2694], ["O", 0.4511, 0.6554, 0.9214], ["O", 0.6468, 0.9928, 0.9397], ["O", 0.3331, 0.2456, 0.5117], ["O", 0.3429, 0.5238, 0.0425], ["Si", 0.1355, 0.9816, 0.4603], ["O", 0.2075, 0.7261, 0.7254], ["O", 0.164, 0.3004, 0.3913], ["O", 0.2848, 0.1525, 0.066], ["O", 0.5674, 0.8218, 0.6349], ["O", 0.0563, 0.7462, 0.3094], ["O", 0.6376, 0.7906, 0.0301], ["O", 0.371, 0.9195, 0.61], ["O", 0.0883, 0.7798, 0.8854], ["O", 0.0769, 0.9357, 0.5719], ["O", 0.1527, 0.8523, 0.0757], ["O", 0.6231, 0.6672, 0.756], ["O", 0.1663, 0.9951, 0.7442], ["O", 0.8633, 0.2513, 0.9928], ["O", 0.3675, 0.485, 0.8457], ["O", 0.0641, 0.5944, 0.7928], ["O", 0.0366, 0.1763, 0.2657], ["O", 0.9639, 0.2307, 0.7948], ["P", 0.2804, 0.8571, 0.0515], ["P", 0.4378, 0.2067, 0.4511], ["O", 0.2121, 0.5475, 0.2154], ["O", 0.1108, 0.015, 0.9483], ["O", 0.1282, 0.2738, 0.6013], ["O", 0.5326, 0.8381, 0.8352], ["P", 0.4713, 0.3292, 0.2375], ["O", 0.1773, 0.4219, 0.8092], ["P", 0.7448, 0.6824, 0.8175], ["P", 0.6529, 0.2881, 0.7851], ["Si", 0.3041, 0.6662, 0.6552], ["P", 0.0734, 0.9558, 0.0566], ["O", 0.4615, 0.8604, 0.4488], ["O", 0.9577, 0.9356, 0.0712], ["O", 0.9282, 0.14, 0.4322], ["O", 0.0024, 0.3993, 0.685], ["P", 0.0445, 0.9961, 0.6843], ["O", 0.3205, 0.9602, 0.1256], ["O", 0.6984, 0.3704, 0.0454], ["Si", 0.1993, 0.2307, 0.5001], ["Si", 0.2155, 0.9982, 0.8666], ["O", 0.7416, 0.8102, 0.8448]]}, "structure_after_r2scan": {"lattice_angstrom": [[11.997, -0.253, -0.497], [-0.253, 11.96, 0.258], [-0.497, 0.258, 12.612]], "sites_fractional": [["P", 0.8312, 0.2041, 0.4662], ["O", 0.4388, 0.6816, 0.7194], ["P", 0.3482, 0.5848, 0.9372], ["O", 0.0378, 0.9847, 0.3713], ["O", 0.8912, 0.6441, 0.3506], ["O", 0.3103, 0.7067, 0.5402], ["O", 0.5629, 0.4179, 0.2558], ["Si", 0.9023, 0.302, 0.8624], ["O", 0.9605, 0.3538, 0.3411], ["P", 0.2368, 0.0634, 0.1579], ["O", 0.439, 0.3082, 0.3732], ["O", 0.5439, 0.2365, 0.5332], ["O", 0.7768, 0.3291, 0.8111], ["O", 0.7414, 0.6281, 0.9491], ["Si", 0.6485, 0.8656, 0.9214], ["O", 0.8698, 0.0337, 0.2436], ["O", 0.2246, 0.6145, 0.8981], ["O", 0.3503, 0.3255, 0.7351], ["O", 0.3865, 0.2929, 0.9677], ["O", 0.8346, 0.2747, 0.174], ["O", 0.8929, 0.2677, 0.5552], ["O", 0.4963, 0.2218, 0.2033], ["O", 0.1079, 0.373, 0.2042], ["O", 0.7949, 0.6712, 0.1522], ["O", 0.9786, 0.4157, 0.8726], ["P", 0.1013, 0.504, 0.1689], ["O", 0.8518, 0.6552, 0.7833], ["O", 0.3022, 0.1172, 0.876], ["P", 0.3704, 0.1727, 0.9744], ["Si", 0.6104, 0.1208, 0.9622], ["O", 0.9537, 0.9317, 0.7402], ["O", 0.0199, 0.556, 0.2392], ["Si", 0.3382, 0.5164, 0.1713], ["O", 0.4215, 0.096, 0.4326], ["O", 0.2576, 0.9168, 0.942], ["O", 0.5792, 0.0215, 0.5953], ["Si", 0.8385, 0.35, 0.2794], ["Si", 0.0038, 0.2543, 0.6564], ["O", 0.3612, 0.384, 0.2027], ["O", 0.5869, 0.3715, 0.7243], ["O", 0.0775, 0.5175, 0.0547], ["P", 0.3021, 0.4261, 0.766], ["P", 0.9594, 0.0731, 0.3174], ["O", 0.0039, 0.1108, 0.6361], ["Si", 0.5681, 0.5535, 0.224], ["O", 0.4401, 0.5903, 0.2277], ["O", 0.4803, 0.1041, 0.9935], ["O", 0.7927, 0.4695, 0.251], ["Si", 0.694, 0.6671, 0.0598], ["O", 0.6633, 0.6146, 0.3023], ["P", 0.7807, 0.2779, 0.0552], ["O", 0.1066, 0.0642, 0.1201], ["O", 0.7018, 0.1678, 0.0531], ["P", 0.146, 0.6828, 0.8136], ["Si", 0.0549, 0.4541, 0.7764], ["Si", 0.3304, 0.8388, 0.5071], ["Si", 0.6314, 0.1456, 0.5824], ["Si", 0.5026, 0.9125, 0.5725], ["P", 0.5474, 0.7489, 0.7417], ["O", 0.2227, 0.8921, 0.4481], ["O", 0.6002, 0.5794, 0.1025], ["Si", 0.7924, 0.6046, 0.2674], ["Si", 0.074, 0.3023, 0.3091], ["P", 0.0281, 0.6442, 0.3447], ["O", 0.1829, 0.1005, 0.4943], ["O", 0.6101, 0.2083, 0.8615], ["O", 0.2904, 0.5215, 0.6719], ["O", 0.7735, 0.2778, 0.3753], ["O", 0.0775, 0.5808, 0.4375], ["O", 0.7335, 0.1313, 0.5064], ["O", 0.6874, 0.1905, 0.6927], ["O", 0.2551, 0.7441, 0.0722], ["O", 0.2594, 0.1043, 0.2637], ["O", 0.4325, 0.6756, 0.9392], ["O", 0.6454, 0.997, 0.9337], ["O", 0.3386, 0.2539, 0.5298], ["O", 0.3337, 0.5185, 0.0428], ["Si", 0.1304, 0.9784, 0.4735], ["O", 0.2266, 0.7208, 0.7243], ["O", 0.1669, 0.3028, 0.406], ["O", 0.295, 0.1321, 0.0679], ["O", 0.5776, 0.8137, 0.6397], ["O", 0.0677, 0.754, 0.3034], ["O", 0.6439, 0.7909, 0.0297], ["O", 0.3781, 0.905, 0.6181], ["O", 0.0938, 0.7754, 0.8569], ["O", 0.0696, 0.9327, 0.5789], ["O", 0.0897, 0.877, 0.045], ["O", 0.6393, 0.6656, 0.7735], ["O", 0.1596, 0.0085, 0.7443], ["O", 0.8791, 0.2511, 0.9839], ["O", 0.3744, 0.4927, 0.8567], ["O", 0.0687, 0.5897, 0.7617], ["O", 0.0367, 0.1727, 0.2802], ["O", 0.9597, 0.2241, 0.7812], ["P", 0.22, 0.8564, 0.048], ["P", 0.4309, 0.2123, 0.4631], ["O", 0.2219, 0.5477, 0.2141], ["O", 0.0935, 0.0527, 0.9275], ["O", 0.1325, 0.2675, 0.6102], ["O", 0.543, 0.8342, 0.8296], ["P", 0.4675, 0.3234, 0.2515], ["O", 0.1833, 0.4118, 0.8077], ["P", 0.7623, 0.6905, 0.8412], ["P", 0.6587, 0.2855, 0.7705], ["Si", 0.3127, 0.6548, 0.659], ["P", 0.0378, 0.9975, 0.0261], ["O", 0.4548, 0.8601, 0.459], ["O", 0.9179, 0.9989, 0.0235], ["O", 0.9122, 0.1236, 0.4241], ["O", 0.0038, 0.3949, 0.6718], ["P", 0.0359, 0.9935, 0.6804], ["O", 0.2695, 0.9389, 0.1401], ["O", 0.7237, 0.3806, 0.0243], ["Si", 0.2018, 0.2317, 0.5153], ["Si", 0.2022, 0.0202, 0.8673], ["O", 0.7543, 0.8195, 0.8621]]}, "run_times": ["r²SCAN and HSE06 on the channel's crystal in our DFT code (8 atoms): 26 s on 16 vCPUs (Intel Xeon).", "melt, quench and vibrations of the glass with PET-MAD, 6 runs (117 atoms): 1,514 to 3,008 s each on 4 vCPUs (AMD EPYC, Intel Xeon).", "r²SCAN relaxation of the glass in our DFT code, 6 runs (117 atoms): 183 to 1,057 s each on 16 vCPUs (AMD EPYC).", "levels of the glass in our DFT code, once with HSE06 and twice with dielectric-dependent PBE0, 6 runs (117 atoms): 254 to 480 s each on 16 vCPUs (AMD EPYC).", "melt and quench of the insulator on the channel with PET-MAD, 10 runs (234 atoms): 534 to 1,705 s each on 16 vCPUs (AMD EPYC, Intel Xeon).", "r²SCAN relaxation of the stack in our DFT code, 10 runs (234 atoms): 142 to 452 s each on 16 vCPUs (AMD EPYC, Intel Xeon)."]}